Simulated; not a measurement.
{"formula": "InSe2", "space_group": "C2/m", "property": "Seebeck coefficient against doping and temperature", "of": {"carriers": "holes"}, "method": {"name": "Boltzmann equation at a constant relaxation time, on HSE06's bands with spin–orbit coupling, as our own script fitted them to its levels and r²SCAN's", "program": "The DFT code and BoltzTraP2 26.3.1", "known_error": "In our tests on 16 doped crystals with gaps under 1 eV in r²SCAN, it missed 66 measured coefficients by 20 μV/K in the median, and nine in ten by under 70. Our checks add no k-points between the lines that a note describes, so a value can occasionally be off by several times what they show, above all where many bands cross near an edge, as in a supercell."}, "notes": ["Each mass is that of one parabolic band with as many holes and the same conductivity or Seebeck coefficient. Those are of the holes alone, and count the undoped crystal's own among them.", "While one sign of carrier conducts, the coefficient depends on how the relaxation time changes with energy, and not on its length. The second set of values has scattering in proportion to the density of states, which in doped crystals missed measurements by more, nearly always falling short, and sometimes had the wrong sign.", "The highest power factor is sought among the dopings of 10¹⁷ to 10²¹ per cm³ that give the coefficient the carriers' own sign, and leave the Fermi level within 0.5 eV of the gap.", "Doping only moves the Fermi level in the static crystal's bands, which is crude at 10²¹ per cm³. Phonon drag and polarons are left out, and whether the crystal can be so doped or so heated isn't calculated."], "caution": "Some of these results are doubtful; see the notes after them.", "values": {"net_doping_per_cm3": [1e+18, 1e+19, 1e+20, 1e+21], "seebeck_coefficient_microvolt_per_K": {"300 K": [525, 328, 144, 31], "600 K": [611, 413, 221, 69], "900 K": [507, 464, 272, 107]}, "seebeck_coefficient_with_scattering_by_density_of_states_microvolt_per_K": {"300 K": [487, 290, 107, 21], "600 K": [562, 367, 176, 28], "900 K": [-154, 393, 219, 47]}, "seebeck_coefficient_by_axis_microvolt_per_K": {"best conducting": {"300 K": [528, 331, 148, 31], "600 K": [616, 418, 226, 61], "900 K": [578, 463, 268, 87]}, "second": {"300 K": [509, 312, 122, 32], "600 K": [574, 377, 182, 149], "900 K": [279, 463, 282, 228]}, "third": {"300 K": [562, 365, 176, 19], "600 K": [660, 464, 270, 105], "900 K": [85, 511, 330, 149]}}, "conductivity_over_relaxation_time_1e18_per_ohm_m_s": {"300 K": [0.055, 0.54, 5.3, 39], "600 K": [0.049, 0.49, 4.8, 37], "900 K": [0.052, 0.44, 4.3, 34]}, "conductivity_over_relaxation_time_by_axis_1e18_per_ohm_m_s": {"best conducting": {"300 K": [0.13, 1.3, 13, 110], "600 K": [0.12, 1.2, 12, 98], "900 K": [0.12, 1.1, 11, 85]}, "second": {"300 K": [0.028, 0.28, 2.5, 5.8], "600 K": [0.02, 0.2, 1.8, 8.4], "900 K": [0.023, 0.16, 1.5, 13]}, "third": {"300 K": [0.0029, 0.029, 0.33, 4.0], "600 K": [0.0037, 0.037, 0.39, 4.6], "900 K": [0.0086, 0.043, 0.44, 4.7]}}, "undoped_seebeck_coefficient_microvolt_per_K": {"600 K": -315, "900 K": -197}, "undoped_seebeck_coefficient_with_scattering_by_density_of_states_microvolt_per_K": {"600 K": -717, "900 K": -476}, "undoped_seebeck_coefficient_by_axis_microvolt_per_K": {"best conducting": {"600 K": -25, "900 K": 36}, "second": {"600 K": -677, "900 K": -499}, "third": {"600 K": -574, "900 K": -418}}, "undoped_conductivity_over_relaxation_time_1e18_per_ohm_m_s": {"600 K": 0.0012, "900 K": 0.035}, "undoped_conductivity_over_relaxation_time_by_axis_1e18_per_ohm_m_s": {"best conducting": {"600 K": 0.0019, "900 K": 0.058}, "second": {"600 K": 0.0012, "900 K": 0.035}, "third": {"600 K": 0.00043, "900 K": 0.013}}, "undoped_carriers_of_each_sign_per_cm3": {"600 K": 6700000000000000.0, "900 K": 2.4e+17}, "fermi_level_below_the_valence_band_top_eV": {"300 K": [-0.1, -0.04, 0.04, 0.25], "600 K": [-0.25, -0.13, 0.01, 0.24], "900 K": [-0.42, -0.24, -0.05, 0.21]}, "conductivity_mass_in_electron_masses": {"300 K": [0.52, 0.52, 0.53, 0.72], "600 K": [0.57, 0.57, 0.59, 0.76], "900 K": [0.64, 0.64, 0.66, 0.83]}, "seebeck_mass_in_electron_masses": {"300 K": [1.3, 1.3, 1.2, 1.0], "600 K": [1.2, 1.2, 1.2, 1.2], "900 K": [1.3, 1.3, 1.3, 1.3]}, "highest_power_factor_over_relaxation_time_1e10_W_per_m_K2_s": {"300 K": 11, "600 K": 26, "900 K": 42}, "doping_at_that_power_factor_per_cm3": {"300 K": 1e+20, "600 K": 2e+20, "900 K": 4e+20}, "seebeck_coefficient_at_that_power_factor_microvolt_per_K": {"300 K": 147, "600 K": 154, "900 K": 156}, "gap_of_these_bands_eV": 0.87}, "structure": {"cell": {"a": 7.285, "b": 3.909, "c": 11.072, "beta": 96.51}, "sites": [["In", "4i", 0.0213, 0, 0.2512], ["Se", "4i", 0.3174, 0, 0.866], ["Se", "4i", 0.4055, 0, 0.4062]], "relaxed_in": "r²SCAN+rVV10", "starting_structure": "a calculated one from the Alexandria database"}, "ground_state": {"method": "r²SCAN+rVV10", "program": "dft", "energy_above_hull_meV_per_atom": 49, "magnetic_order": "none"}, "notes_on_the_results": {"notes": ["The bands are r²SCAN's, corrected by a fit to HSE06's own levels at 48 k-points. Near the edges the fit misses a point that is left out of it by about 2 meV, on average.", "The bands have a gap of 0.87 eV, against a gap of 0.52 eV in r²SCAN with spin–orbit coupling. HSE06 was made self-consistent on a thin k-mesh, which can widen a narrow gap by about 0.05 eV.", "Within 0.3 eV of their top, the valence bands have maxima at the zone-boundary point k = (1, 0, 0) (one valley). Here k is in the reciprocal axes of the conventional cell. Valleys with a barrier of under 15 meV between them count as one. Where two bands cross, the interpolation can make the crossing look like a valley.", "The sums count the calculated bands' states within 1.2 eV of the band edges, with BoltzTraP2's limit on the Fermi function's argument (fd._FD_XMAX) set to 60. For the second set, our script finds the mean squared velocity at each energy in bins of 0.005 meV, on up to eight randomly shifted k-meshes.", "BoltzTraP2 interpolated the bands from 1,610 k-points that symmetry leaves distinct, and misses further points near the edges by about 1 meV. The crystal's lattice planes lie up to 11.0 Å apart, so each k-point near a band edge was put on a line of 12 across the zone, at right angles to those planes. As a check, the sums were repeated with lines of half as many, and with a Fourier series that is smoother from one line to the next, each time with other random shifts. That changes the given tables of Seebeck coefficients and conductivities by 1% or less, with a coefficient's size taken as at least 86 μV/K and at most 500.", "The undoped crystal's own electrons and holes change the coefficient by 10 μV/K or more up to 10¹⁸ per cm³ at 900 K, and the second set's often at heavier doping and lower temperature too. Those values hang on the gap, and on giving electrons and holes the same relaxation time.", "The undoped values hang on the gap, and the coefficient above all on the assumption that electrons and holes have the same relaxation time. At 600 K they hold only for a perfect crystal, since a real one's defects can outnumber so few carriers. At 300 K so few carriers cross the gap that they aren't given.", "The values without an axis are for grains of all orientations side by side. In so low a symmetry the axes are the conductivity's principal ones, which are found anew at each doping and temperature. It can conduct under 5% as well along the third as it does at best, so the coefficient there is of little use, and a few carriers of the other sign can set it.", "The remaining notes are on the crystal's structure and ground state.", "In r²SCAN+rVV10, a gap as narrow as this crystal's is often half the real one, or less."]}, "run_times": {"this_property": ["r²SCAN single point, 2 runs (6 atoms): 4 s (60 k-points) and 12 s (288 k-points) on 4 vCPUs (AMD EPYC).", "r²SCAN single point with band energies (6 atoms, 192 k-points, bands at 234 k-points): 9 s on 16 vCPUs (AMD EPYC).", "r²SCAN single point with band energies, 2 runs (6 atoms, 192 k-points): 9 s (bands at 33 k-points) and 12 s (bands at 22 k-points) on 4 vCPUs (AMD EPYC).", "r²SCAN+SOC single point with band energies, 7 runs (6 atoms, 120 k-points): from 11 s (bands at 34 k-points) to 30 s (bands at 138 k-points) on 16 vCPUs (AMD EPYC), summing to 1.9 min.", "Gaussian-process model of a hybrid's correction to the bands, 3 runs: 1 to 2 s each on 4 vCPUs (AMD EPYC), summing to 4 s.", "HSE06+SOC single point with band energies, 2 runs (6 atoms, 30 k-points, light settings): 55 s (bands at 16 k-points) and 76 s (bands at 20 k-points) on 16 vCPUs (AMD EPYC).", "r²SCAN+SOC single point with band energies, 7 runs (6 atoms, 120 k-points, bands at 151 k-points): 26 to 62 s each on 16 vCPUs (Intel Xeon), summing to 5.4 min.", "BoltzTraP2, band interpolation and Boltzmann transport, 3 runs (6 atoms, 6 bands): from 19 s to 23 s (both of those: 1,610 irreducible k-points) on 4 vCPUs (AMD EPYC), summing to 63 s.", "BoltzTraP2, band interpolation and search for valleys (6 atoms, 6 bands, 559 irreducible k-points): 5 s on 4 vCPUs (AMD EPYC).", "Together these used 2.7 vCPU-hours."]}}